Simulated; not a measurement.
{"formula": "LiVIrGa", "space_group": "F-43m", "property": "spin–orbit splittings at the band edges", "method": {"name": "r²SCAN with spin–orbit coupling", "program": "dft", "known_error": "In our tests on 11 semiconductors with no atom heavier than tellurium, r²SCAN's split-off energies were typically 5% under the measured ones (in Carrier and Wei, arXiv:cond-mat/0403409), while its gaps are usually too narrow, and its spin splittings have had only one test against measurement (Sakano et al., arXiv:1205.3005)."}, "notes": ["The bands, and so the gap, were made self-consistent with spin–orbit coupling, with no atom moved.", "The remaining notes are on the crystal's structure and ground state.", "In an intermetallic compound, boride, carbide or silicide of a transition metal, the gap in r²SCAN can be too wide as well as too narrow."], "structure": {"cell": {"a": 5.944}, "sites": [["Li", "4a", 0, 0, 0], ["V", "4c", 0.25, 0.25, 0.25], ["Ir", "4b", 0.5, 0.5, 0.5], ["Ga", "4d", 0.75, 0.75, 0.75]], "relaxed_in": "r²SCAN", "starting_structure": "a calculated one from the Open Quantum Materials Database"}, "values": {"r²SCAN_gap_without_the_coupling_eV": 0.36, "r²SCAN_gap_with_the_coupling_eV": 0.3, "valence_top_at": "W", "conduction_bottom_at": "X", "valence_spin_splitting_meV": 130, "conduction_spin_splitting_meV": 0, "conduction_spin_splitting_coefficient_α_eV_Å": "under 0.05"}, "ground_state": {"method": "r²SCAN", "program": "dft", "energy_above_hull_meV_per_atom": 0, "magnetic_order": "none"}, "notes_on_the_results": {"notes": ["Without the coupling, neither edge is a threefold level that lies clear of the other bands, so no split-off energy is given.", "Spins at the valence edge: the band's two branches lie 130 meV apart. The edge is a valley away from the k-points at which time reversal makes them meet, so it has no linear coefficient. Of such points the band comes nearest to the edge at L, 158 meV lower, near which its branches part by 2αk, with α of 0.18 eV Å along [1 1 1] and next to nothing across it.", "Spins at the conduction edge: the band's two branches lie within 1 meV of each other. Near X they have no splitting that is linear in k, or one with a coefficient under 0.05 eV Å. The fit gives about 0.022, which is too small to be resolved here."]}, "run_times": {"this_property": ["r²SCAN+SOC single point with band energies (4 atoms, 7×7×7 k-mesh, with a search for the band edges over many further k-points): 10 s on 4 vCPUs (AMD EPYC)."]}}